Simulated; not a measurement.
{"formula": "Cu3SbSe4", "space_group": "I-42m", "property": "lattice thermal conductivity", "of": {"temperature_K": 300}, "method": {"name": "the phonons' Boltzmann equation with three-phonon, four-phonon and isotope scattering but none by electrons, and wave-like tunnelling between branches, on forces from r²SCAN", "program": "The DFT code, phono3py 4.13 and FourPhonon 1.3, with our own scripts for the force constants", "known_error": "In our test on six metals, against the lattice's part in published calculations that have the electrons' scattering, three came within 15% and three were about 2 to 4 times too high, and four carbides and nitrides that we checked for their high values were 4 to 9 times too high."}, "notes": ["The conductivity is a mean over directions, for the perfect lattice as it is at 0 K, whether or not that survives to this temperature.", "The force constants were fitted to the forces in 140 randomly displaced supercells, without the long-range forces of Born charges, which need a gap.", "In r²SCAN the crystal has no gap, or one of under 0.1 eV. Heat that electrons carry, which is most of a good metal's, is left out, and so is their scattering of phonons. In our test, InAs, InSb and black phosphorus, whose calculated gaps are under 0.1 eV, came within 13% of their measured conductivities. Cu, TiC and θ-TaN came within 15% of the lattice's part in published calculations that have that scattering, but W was 4 times as high. Al was about 2 to 3.5 times as high as published even without it. TiN, HfN, TaC and NbC, which were checked for their high values, were 4 to 9 times as high as published lattice parts.", "The strongest bonds set the cubic forces' share, which says little of a loosely held atom.", "The carriers' medians are weighted by the heat that each mode carries, and that of the free path needn't be the product of the other two. These medians follow whichever modes still carry the heat, so more scattering can raise them.", "Branches are counted from the lowest at each wavevector.", "The phonons' mesh has 1,210 wavevectors, and a listed mode's share of the heat is that of all its equivalent wavevectors together. The modes nearest Γ also stand for the longer waves that the mesh misses, so their shares, and those of the lowest frequencies, depend on the mesh.", "Tunnelling between branches is in the conductivity, and is left out of the shares of the heat and of the medians. Tunnelling isn't calculated again for any figure in grains, with one isotope or without four-phonon scattering.", "The grains' walls are taken to scatter every phonon.", "The heat capacity and the diffusivity too are the vibrations' alone.", "The supercells' electrons are smeared by 0.2 eV, which weakens any anomaly that comes from the Fermi surface.", "Wavevectors q are in the reciprocal axes of the conventional cell.", "The values leave out spin–orbit coupling.", "The remaining notes are on the crystal's structure and ground state.", "r²SCAN puts Cu's and Ag's filled d levels too high, so such a compound's gap is typically 0.6 to 1.1 eV too narrow, and can close."], "caution": "The crystal's structure or ground state is in some doubt; see the notes after the results.", "values": {"conductivity_W_per_m_K": 4.7, "conductivity_by_axis_W_per_m_K": {"a": 4.9, "b": 4.9, "c": 4.2}, "isotopically_pure_conductivity_W_per_m_K": 4.7, "conductivity_in_100_nm_grains_W_per_m_K": 2.5, "lattice_thermal_diffusivity_mm2_per_s": 2.7, "isochoric_heat_capacity_MJ_per_m3_K": 1.76, "heat_carriers": {"median_free_path_nm": 73, "median_speed_km_per_s": 2.0, "median_lifetime_ps": 38, "percent_of_heat_capacity_that_carries_half_the_heat": 0.63}, "frequency_below_which_heat_is_carried_cm-1": {"50%": 33, "90%": 82}, "percent_of_heat_by_frequency_cm-1": {"0 to 20": 17, "20 to 30": 23, "30 to 40": 20, "40 to 50": 15, "50 to 60": 6, "60 to 70": 5, "70 to 80": 3, "80 to 90": 5, "90 to 100": 3, "over 100": 3}, "percent_of_heat_by_branch": {"1": 29, "2": 21, "3": 29, "4": 1, "5": 1, "6": 3, "7 to 24": 15}, "modes_that_carry_the_most_heat": [{"branch": 3, "at": "q = (1/11, 0, 0)", "equivalent_wavevectors": 4, "frequency_cm-1": 21, "speed_km_per_s": 3.8, "lifetime_ps": 180, "percent_of_heat": 7.9}, {"branch": 3, "at": "q = (1/11, 0, 1/5)", "equivalent_wavevectors": 8, "frequency_cm-1": 33, "speed_km_per_s": 4.0, "lifetime_ps": 53, "percent_of_heat": 4.5}, {"branch": 1, "at": "q = (1/11, 0, 1/5)", "equivalent_wavevectors": 8, "frequency_cm-1": 13, "speed_km_per_s": 1.6, "lifetime_ps": 240, "percent_of_heat": 3.2}, {"branch": 3, "at": "q = (0, 0, 1/5)", "equivalent_wavevectors": 2, "frequency_cm-1": 23, "speed_km_per_s": 3.8, "lifetime_ps": 130, "percent_of_heat": 3.1}, {"branch": 3, "at": "q = (1/11, 1/11, 1/5)", "equivalent_wavevectors": 8, "frequency_cm-1": 41, "speed_km_per_s": 4.1, "lifetime_ps": 38, "percent_of_heat": 3.0}, {"branch": 3, "at": "q = (1/11, 1/11, 0)", "equivalent_wavevectors": 4, "frequency_cm-1": 31, "speed_km_per_s": 4.0, "lifetime_ps": 69, "percent_of_heat": 2.9}, {"branch": 2, "at": "q = (1/11, 0, 0)", "equivalent_wavevectors": 4, "frequency_cm-1": 12, "speed_km_per_s": 2.2, "lifetime_ps": 160, "percent_of_heat": 2.3}, {"branch": 1, "at": "q = (1/11, 0, 0)", "equivalent_wavevectors": 4, "frequency_cm-1": 12, "speed_km_per_s": 2.2, "lifetime_ps": 140, "percent_of_heat": 2.1}], "heat_capacity_weighted_anharmonic_linewidth_percent_of_frequency": 3.2, "cubic_forces_at_classical_thermal_displacements_percent_of_harmonic": 26, "four_phonon_percent_of_heat_carrying_phonons_scattering": 15, "tunnelling_percent_of_conductivity": 3}, "measured": ["The measured thermal conductivity of the lattice is about 3.11 W/(m K), at 300 K, by laser flash, on a polycrystal (Zhao et al., Nanomaterials, 2023).", "Defects scatter too, so a real sample's value tends to lie below a perfect crystal's.", "Measured: thermal conductivity 3 W/(m K) (stannite type, 298 K).", "Measured: thermal conductivity 3.11 W/(m K) (300 K, total).", "Measured: thermal conductivity 3.11 W/(m K) (polycrystal, 300 K, laser flash)."], "structure": {"cell": {"a": 5.665, "c": 11.284}, "sites": [["Cu", "2a", 0, 0, 0], ["Cu", "4d", 0, 0.5, 0.25], ["Sb", "2b", 0, 0, 0.5], ["Se", "8i", 0.2343, 0.2343, 0.1336]], "relaxed_in": "r²SCAN", "starting_structure": "a measured one from the Crystallography Open Database"}, "ground_state": {"method": "r²SCAN", "program": "dft", "energy_above_hull_meV_per_atom": 0, "magnetic_order": "none"}, "notes_on_the_results": {"notes": ["The conductivity would be 17% higher without four-phonon scattering, and 1% lower in the relaxation-time approximation.", "Our own correction for the longest sound waves, which phono3py's mesh samples poorly, gives 14% of the conductivity.", "A separate calculation of its harmonic spectrum, by frozen waves, found no imaginary mode at its own wavevectors.", "The remaining notes are on the crystal's structure and ground state.", "Learned potentials relaxed some other structures of this formula and put them higher, and DFT didn't calculate them, so one may still be lower."]}, "run_times": {"this_property": ["Drawing of randomly displaced supercells: 1 s on 4 vCPUs (AMD EPYC).", "r²SCAN single point, 144 runs: from 15 s (24 atoms, 32 k-points) to 67 s (40 atoms, 60 k-points) on 16 vCPUs (AMD EPYC), summing to 63 min.", "phono3py and FourPhonon, phonon Boltzmann transport with three-phonon scattering and randomly sampled four-phonon processes, after a fit of force constants to given forces (8 atoms, 1,210 three-phonon q-points): 3.2 min on 16 vCPUs (AMD EPYC).", "Together these used 18 vCPU-hours."]}}